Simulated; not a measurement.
{"formula": "Cs2KAgF6", "space_group": "Fm-3m", "property": "lattice thermal conductivity", "of": {"temperature_K": 300}, "method": {"name": "the phonons' Boltzmann equation with three-phonon, four-phonon and isotope scattering but none by spins, and wave-like tunnelling between branches, on forces from r²SCAN", "program": "The DFT code, phono3py 4.13 and FourPhonon 1.3, with our own scripts for the force constants", "known_error": "In our tests near 300 K, some in PBEsol, crystals that were too anharmonic for this method or had imaginary modes came out at 0.3 to 4 times the measured value."}, "notes": ["Wavevectors q are in the reciprocal axes of the conventional cell.", "The remaining notes are on the crystal's structure and ground state.", "r²SCAN can choose the wrong magnetic order, or give one to a crystal that really has none."], "caution": "Some of these results are doubtful; see the notes after them.", "values": {"conductivity_W_per_m_K": null}, "structure": {"cell": {"a": 9.211}, "sites": [["Cs", "8c", 0.25, 0.25, 0.25], ["K", "4a", 0, 0, 0], ["Ag", "4b", 0.5, 0.5, 0.5], ["F", "24e", 0.2745, 0, 0]], "relaxed_in": "r²SCAN", "starting_structure": "a measured one from the Crystallography Open Database"}, "ground_state": {"method": "r²SCAN", "program": "dft", "energy_above_hull_meV_per_atom": 0, "magnetic_order": "antiferromagnetic"}, "notes_on_the_results": {"notes": ["The conductivity isn't settled, since at 300 K the calculated widths of its phonons are on average 19.4% of their frequencies, counting none as over 100%, and we trust this perturbation theory only up to 8%. Without four-phonon scattering, whose calculated rates are unsure once they are so high, the mean width would be 2.3%. The fitted force constants give no imaginary phonon.", "The solution itself came to 0.73 W/(m K), as a mean over directions. That and the figures below may be far off, and count as no values. In our tests, crystals that were too anharmonic mostly came out at 0.4 to 0.9 times their measured conductivities, but CuI at 4 times. The force constants were fitted to the forces in 26 randomly displaced supercells, with Born charges found by perturbation theory with PBEsol+U, on the crystal as relaxed in that, with a U of 5 eV on Ag.", "The forces are those of the antiferromagnetic state that was calculated, at 0 K. Its spins then have less symmetry than the crystal, so the fit averages the force constants over their domains, and misses the harmonic forces by 0.7%. Heat that the spins carry is left out, and so is their scattering of phonons. That scattering would lower the lattice's part, above all where the spins are disordered. In our test at 300 K, MnF₂, MnO and MnTe, and NiO and Fe₂O₃ with a U, came out at 0.7 to 1.4 times their measured conductivities, but Cr₂O₃ at 3.4 times.", "The heat capacity is 1.94 MJ/(m³ K). In displacements as large as classical thermal motion's, the cubic forces are 28% of the harmonic ones. The strongest bonds set that figure, which says little of a loosely held atom. Over all the modes, most of which carry little heat, the phonons' widths are on average 19.4% of their frequencies, and would be 2.3% without four-phonon scattering. Four-phonon collisions make 40% of the scattering of those that carry the heat.", "Half of the heat is carried by phonons below 31 cm⁻¹, and nine tenths below 143, in a spectrum that reaches 476 and whose widest gap runs from 232 to 384. Half is carried by free paths of over 10 nm, in modes that hold 0.71% of the heat capacity. Half is carried by phonons that are faster than 1.9 km/s, and half by those that live longer than 5.0 ps. These medians follow whichever modes still carry the heat, so more scattering can raise them.", "By frequency, in steps of 20 cm⁻¹ from zero, the shares of the heat are 14, 50, 14, 5, 6, 0, 0, 0, 2 and 3%, with 5% above 200. By branch, counted from the lowest at each wavevector, the first 6 carry 23, 26, 28, 0, 0 and 0%, and the other 24 together 22%.", "These are the 8 modes with the largest shares of the heat on this mesh of 729 wavevectors, each with its number of equivalent wavevectors, its frequency, speed and lifetime, and their joint share: branch 3 at q = (1/9, 1/9, 1/9), ×8, 23 cm⁻¹, 3.2 km/s, 11 ps, 9.2%; branch 3 at q = (2/9, 0, 0), ×6, 31 cm⁻¹, 3.4 km/s, 13 ps, 8.7%; branch 1 at q = (1/9, 1/9, 1/9), ×8, 16 cm⁻¹, 2.2 km/s, 13 ps, 5.3%; branch 2 at q = (1/9, 1/9, 1/9), ×8, 16 cm⁻¹, 2.2 km/s, 13 ps, 5.3%; branch 3 at q = (1/3, 1/9, 1/9), ×24, 45 cm⁻¹, 2.5 km/s, 4.2 ps, 4.7%; branch 2 at q = (1/3, 1/9, 1/9), ×24, 26 cm⁻¹, 2.0 km/s, 6.1 ps, 4.4%; branch 3 at q = (2/9, 2/9, 0), ×12, 38 cm⁻¹, 2.8 km/s, 5.2 ps, 3.9%; branch 2 at q = (2/9, 2/9, 0), ×12, 27 cm⁻¹, 2.0 km/s, 10 ps, 3.8%. The modes nearest Γ also stand for the longer waves that the mesh misses, so their shares, and those of the lowest frequencies, depend on the mesh. The four-phonon rates are sampled at random, so the lifetime and share of a mode that is scattered mostly that way can be far off.", "It would be 151% higher without four-phonon scattering, the same with one isotope of each element, and the same by relaxation times. The rise without four-phonon scattering is more than those collisions' share suggests, partly since it rests on modes with little other scattering, which are sampled coarsely. Tunnelling between modes gives 31% of it, or 0.22 W/(m K), which is left out of the shares of the heat above. Our own correction for the longest sound waves, which phono3py's mesh samples poorly, gives 11% of the conductivity. In grains of 100 nm, whose walls scatter every phonon, it is 0.66 W/(m K), or 90% as much. That includes 0.22 W/(m K) of tunnelling, which was calculated again with the walls' scattering added to the modes' widths. Of the heat in those grains, tunnelling aside, half is carried below 35 cm⁻¹ and nine tenths below 170, and the lowest three branches carry 74%. Tunnelling isn't calculated again for the mean values without four-phonon scattering and with one isotope of each element, but is held at 0.22 W/(m K).", "By the fitted force constants, the lowest optical mode at Γ is 46 cm⁻¹, with 100% of its kinetic energy on F; and the lowest mode of the waves that double the cell, at X, is 46 cm⁻¹, moving the atoms mostly along the wavevector, with 100% of its kinetic energy on Cs. A mode can be low because its atoms are heavy, so these shares needn't show which atom is held most loosely.", "At 300 K its phonons are strongly damped. Heat then also shifts their frequencies, which is left out, and can change the value by a third or more.", "A separate calculation of its harmonic spectrum, by frozen waves, found no imaginary mode at its own wavevectors.", "The remaining notes are on the crystal's structure and ground state.", "Without a U, the gap in r²SCAN of a compound with moments on an open d shell can be several times too narrow."]}, "run_times": {"this_property": ["Drawing of randomly displaced supercells: 1 s on 4 vCPUs (AMD EPYC).", "r²SCAN single point, 30 runs (spin-polarised): from 19 s (60 atoms, 6 k-points) to 74 s (100 atoms, 2×2×2 k-mesh) on 16 vCPUs (AMD EPYC), summing to 21 min.", "PBEsol+U single point, 2 runs (20 atoms, spin-polarised): 11 s (36 k-points) and 22 s (108 k-points) on 4 vCPUs (AMD EPYC).", "PBEsol+U relaxation (20 atoms, 36 k-points, spin-polarised, 5 steps): 8 s on 16 vCPUs (AMD EPYC).", "PBEsol+U single point with band energies, 2 runs (20 atoms, 108 k-points, spin-polarised): 13 s (bands at 40 k-points) and 17 s (bands at 31 k-points) on 16 vCPUs (AMD EPYC).", "PBEsol+U DFPT permittivity and Born charges with their ground state (20 atoms, 64 k-points, further k-points of its own for the field's response, spin-polarised): 48 s on 16 vCPUs (AMD EPYC).", "phono3py and FourPhonon, phonon Boltzmann transport with three-phonon scattering and randomly sampled four-phonon processes, after a fit of force constants to given forces (10 atoms, 729 three-phonon q-points): 52 s on 16 vCPUs (AMD EPYC).", "Together these used 6.2 vCPU-hours."]}}